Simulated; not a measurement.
{"formula": "Dy2Hf2Mo7O28", "space_group": "C2/c", "property": "orbital make-up of the electronic states", "method": {"name": "r²SCAN, with Löwdin's projections of the states", "program": "our DFT code", "known_error": "In our tests on 61 crystals, our DFT code and VASP agreed within 0.05 eV on a centre and 1 point on a share nine times in ten, but another choice of orbitals often changes a share by 10 to 60% of itself, and typically moves a centre by 0.1 eV, or by 0.3 for an early metal's d and 0.7 for a metal's p."}, "notes": ["Our DFT code projects the states on free atoms' orbitals, made orthogonal by Löwdin's method, and our own script averages over energy, so counts and shares are approximate.", "A shell's centre is the mean energy of the middle 80% of its filled states, over all its element's atoms, and its marks are the means around their 10% and 90% points. Its count includes its share of the bonds, so a formally empty shell has one too.", "What a shell has below the lowest energy that is counted, as in the 2s bands of N, O and F, is left out, so its count can be short.", "Energies are from the valence-band top, and states are counted down to −12 eV. A shell may have gaps between its marks, so its centre is a mean and needn't be a level. Weight in a distant band can pull a mark far out, and the centre too.", "The shares of the highest filled and the lowest empty state are means over any states that are degenerate with them. Those within 0.3 eV can differ, since a flatter band nearby can outweigh that state.", "The rest of the states lies in shells that aren't named, such as most elements' outer s, or in no orbital, as between the atoms. Most metals' empty p shells aren't projected on, so their neighbours' counts and shares take in part of that weight.", "The d shell of Dy is wide enough to take in part of the neighbours' states, so its weight in the filled states can be too high.", "These states are calculated without spin–orbit coupling, which would split Hf 5d.", "The remaining notes are on the crystal's structure and ground state.", "Dy is calculated as trivalent, with its 4f electrons held in the core, so their moment and levels are left out. Its PAW file is pslibrary's, regenerated with an added f projector that was set by agreement with VASP.", "The gap in r²SCAN is usually too narrow, but the 4f levels that are left out, above all Pr's and Tb's, can really lie inside a wide gap, and make the real one narrower still.", "The ground state's values with spin–orbit coupling are our DFT code's without it, plus the changes that VASP finds in r²SCAN, since our DFT code can't add it with our PAW files that hold 4f electrons in the core."], "structure": {"cell": {"a": 20.757, "b": 9.854, "c": 13.82, "beta": 112.87}, "sites": [["Dy", "8f", 0.1369, 0.0106, 0.4348], ["Hf", "8f", 0.1156, 0.4649, 0.6852], ["Mo", "4e", 0, 0.2917, 0.25], ["Mo", "8f", 0.0605, 0.131, 0.6463], ["Mo", "8f", 0.1594, 0.3837, 0.9769], ["Mo", "8f", 0.2435, 0.2614, 0.3286], ["O", "8f", 0.0202, 0.0522, 0.8927], ["O", "8f", 0.0415, 0.3955, 0.184], ["O", "8f", 0.0451, 0.3131, 0.6244], ["O", "8f", 0.0621, 0.1919, 0.3437], ["O", "8f", 0.1065, 0.1011, 0.7803], ["O", "8f", 0.1075, 0.0626, 0.5764], ["O", "8f", 0.1164, 0.4902, 0.0399], ["O", "8f", 0.1276, 0.4268, 0.8403], ["O", "8f", 0.1435, 0.2139, 0.9948], ["O", "8f", 0.1874, 0.1355, 0.335], ["O", "8f", 0.1944, 0.3884, 0.2365], ["O", "8f", 0.1911, 0.3146, 0.7097], ["O", "8f", 0.2178, 0.1635, 0.5487], ["O", "8f", 0.2485, 0.4146, 0.0317]], "relaxed_in": "r²SCAN", "starting_structure": "a measured one from the Crystallography Open Database"}, "values": {"filled_shells": {"Dy 5d": {"electrons_per_atom": 1.1, "centre_eV": -3.17, "lower_mark_eV": -4.5, "upper_mark_eV": -1.4}, "Hf 5d": {"electrons_per_atom": 1.6, "centre_eV": -3.53, "lower_mark_eV": -5.0, "upper_mark_eV": -1.8}, "Mo 4d": {"electrons_per_atom": 3.4, "centre_eV": -3.94, "lower_mark_eV": -4.9, "upper_mark_eV": -2.8}, "O 2p": {"electrons_per_atom": 4.7, "centre_eV": -2.28, "lower_mark_eV": -4.5, "upper_mark_eV": -0.7}}, "shares_within_0.3_eV_of_the_valence_band_top_percent": {"O 2p": 98, "Mo 4d": 1, "the rest": 2}, "shares_within_0.3_eV_of_the_conduction_band_bottom_percent": {"Mo 4d": 52, "O 2p": 26, "Hf 5d": 15, "Dy 5d": 3, "the rest": 4}, "shares_of_the_highest_filled_state_percent": {"O 2p": 98, "Mo 4d": 1, "the rest": 1}, "shares_of_the_lowest_empty_state_percent": {"Mo 4d": 51, "O 2p": 23, "Hf 5d": 18, "Dy 5d": 4, "the rest": 4}}, "ground_state": {"method": "r²SCAN", "program": "our DFT code", "energy_above_hull_meV_per_atom": 0, "magnetic_order_without_4f_moments": "none"}, "run_times": {"this_property": ["Our DFT code, r²SCAN single point with density of states (78 atoms, 3×3×3 k-mesh, 245-point k-mesh for the density of states): 11 min on 16 vCPUs (Intel Xeon)."]}}